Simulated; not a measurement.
{"formula": "KB3H8", "space_group": "Cmcm", "property": "band gap", "method": {"name": "HSE06, without phonons or spin–orbit coupling, but for the values that name the coupling", "program": "dft"}, "notes": ["Coordinates of k are in the reciprocal axes of the conventional cell."], "caution": "The crystal's structure or ground state is in some doubt; see the notes after the results.", "values": {"band_gap_eV": 7.0, "gap_type": "indirect", "valence_top_at": "zone-boundary point k = (0, 1, 0)", "conduction_bottom_at": "zone-boundary point k = (0, 1, 0.5)", "least_direct_gap_eV": 7.14, "least_direct_gap_at": "zone-boundary point k = (0, 1, 0)", "band_gap_with_spin_orbit_eV": 6.99}, "structure": {"cell": {"a": 7.243, "b": 7.974, "c": 8.046}, "sites": [["K", "4c", 0, 0.1657, 0.25], ["B", "4c", 0, 0.5912, 0.25], ["B", "8f", 0, 0.2172, 0.6383], ["H", "8f", 0, 0.3612, 0.5738], ["H", "8g", 0.1397, 0.5097, 0.25], ["H", "16h", 0.1408, 0.1552, 0.5872]], "relaxed_in": "r²SCAN", "starting_structure": "a measured one from the Crystallography Open Database"}, "ground_state": {"method": "r²SCAN", "program": "dft", "energy_above_hull_meV_per_atom": 56, "band_gap_eV": 6.22, "magnetic_order": "none"}, "notes_on_the_results": {"notes": ["The gap with spin–orbit coupling is HSE06's, less the 0.01 eV that the coupling takes from the gap in r²SCAN on this structure.", "The remaining notes are on the crystal's structure and ground state.", "Its volume ends 6% smaller than in the measured structure from which it began, which is beyond the usual error."], "on_the_method": {"known_error": "In our tests on 19 crystals other than halides to which it gave over 6 eV, HSE06 missed the measured gap, mostly an edge of absorption, by 0.65 eV on average, and was usually too narrow."}}, "run_times": {"this_property": ["HSE06 single point with band energies (24 atoms, 32 k-points, bands at 3 k-points): 9 s on 16 vCPUs (AMD EPYC).", "r²SCAN+SOC single point with band energies (24 atoms, 48 k-points, with a search for the band edges over many further k-points): 11 s on 16 vCPUs (AMD EPYC).", "Together these used 5.3 vCPU-minutes.", "Of these, the runs added for a study of the band edges with spin–orbit coupling (methods run: r²SCAN+SOC) used 2.9 vCPU-minutes.", "A calculation may also rest on runs that weren't added for it."]}}